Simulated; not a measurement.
{"formula": "ZrOsAs", "space_group": "P-62m", "property": "plasma frequency and Fermi velocity", "method": {"name": "r²SCAN", "program": "The DFT code and BoltzTraP2 26.3.1", "known_error": "In our tests on 28 metals, its plasma frequencies missed the measured ones by 13% in the median and were mostly too high, most of all in the magnets Fe and FeSn, at 1.7 and 2.6 times the measured."}, "notes": ["BoltzTraP2 interpolated the bands from 748 irreducible k-points. The sums over the Fermi surface are at 300 K, without spin–orbit coupling. The plasma frequency is Drude's, unscreened. All electrons are taken to have one mean free path λ, which isn't calculated. Correlations that make electrons heavier are left out."], "structure": {"cell": {"a": 6.571, "c": 3.98}, "sites": [["Zr", "3f", 0.4193, 0, 0], ["Os", "3g", 0.7552, 0, 0.5], ["As", "1a", 0, 0, 0], ["As", "2d", "1/3", "2/3", 0.5]], "relaxed_in": "r²SCAN", "starting_structure": "a calculated one from the Materials Project"}, "values": {"plasma_frequency_eV": 3.05, "rms_fermi_velocity_1e5_m_per_s": 2.72, "resistivity_times_mean_free_path_1e-16_ohm_m2": 16.2, "lowest_plasma_frequency_eV": 2.04, "highest_plasma_frequency_eV": 4.41, "resistivity_times_mean_free_path_along_best_axis_1e-16_ohm_m2": 7.88, "resistivity_times_mean_free_path_along_worst_axis_1e-16_ohm_m2": 34.3}, "ground_state": {"method": "r²SCAN", "program": "dft", "energy_above_hull_meV_per_atom": 171, "magnetic_order": "none"}, "notes_on_the_results": {"notes": ["The plasma frequency is 2.04 eV in the ab plane and 4.41 along c, with a root mean square of 3.05. On their own k-mesh, these sums have 0.79 states per eV and atom at the Fermi level.", "The resistivity times λ is 34.3 × 10⁻¹⁶ Ω m² in the ab plane and 7.88 along c, with a harmonic mean of 16.2."]}, "run_times": {"this_property": ["r²SCAN single point with band energies, 2 runs (9 atoms, 360 k-points): 21 s (bands at 56 k-points) and 32 s (bands at 126 k-points) on 4 vCPUs (AMD EPYC).", "r²SCAN single point with band energies, 5 runs (9 atoms, 360 k-points): from 17 s (bands at 288 k-points) to 29 s (bands at 748 k-points) on 16 vCPUs (AMD EPYC), summing to 1.9 min.", "BoltzTraP2, band interpolation and Boltzmann transport, 4 runs (9 atoms, 5 bands): from 3 s (56 irreducible k-points) to 7 s (748 irreducible k-points) on 4 vCPUs (AMD EPYC), summing to 18 s.", "Together these used 35 vCPU-minutes."]}}